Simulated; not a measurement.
{"formula": "Ba2Pd(AsO4)2", "space_group": "C2/m", "property": "Seebeck coefficient against doping and temperature", "of": {"carriers": "electrons"}, "method": {"name": "Boltzmann equation at a constant relaxation time, on HSE06's bands with spin–orbit coupling, as our own script fitted them to its levels and r²SCAN's", "program": "The DFT code and BoltzTraP2 26.3.1", "known_error": "In our only tests with gaps over 1 eV in r²SCAN, on three oxides and TiCoSb, whose gaps reach 2.2 eV, it fell short of all 14 measured coefficients, typically by a third."}, "notes": ["BoltzTraP2 interpolated the bands from 205 k-points that symmetry leaves distinct, and misses further points near the edges by about 1 meV.", "Each mass is that of one parabolic band with as many electrons and the same conductivity or Seebeck coefficient.", "While one sign of carrier conducts, the coefficient depends on how the relaxation time changes with energy, and not on its length. The second set of values has scattering in proportion to the density of states, which in doped crystals missed measurements by more, nearly always falling short, and sometimes had the wrong sign.", "The highest power factor is sought among the dopings of 10¹⁷ to 10²¹ per cm³ that give the coefficient the carriers' own sign, and leave the Fermi level within 0.5 eV of the gap.", "Doping only moves the Fermi level in the static crystal's bands, which is crude at 10²¹ per cm³. Phonon drag and polarons are left out, and whether the crystal can be so doped or so heated isn't calculated.", "The remaining notes are on the crystal's structure and ground state.", "In our tests on compounds of Rh, Ir, Pd, Pt or Au with oxygen or a halogen, the gap in r²SCAN was typically 30 to 50% narrower than HSE06's, which may itself be too wide."], "caution": "Some of these results are doubtful; see the notes after them.", "values": {"net_doping_per_cm3": [1e+18, 1e+19, 1e+20, 1e+21], "seebeck_coefficient_microvolt_per_K": {"300 K": [-704, -506, -307, -103], "600 K": [-742, -543, -344, -137], "900 K": [-760, -561, -362, -155]}, "seebeck_coefficient_with_scattering_by_density_of_states_microvolt_per_K": {"300 K": [-729, -530, -334, -139], "600 K": [-778, -580, -380, -172], "900 K": [-794, -596, -396, -188]}, "seebeck_coefficient_by_axis_microvolt_per_K": {"best conducting": {"300 K": [-707, -508, -309, -104], "600 K": [-743, -544, -345, -138], "900 K": [-760, -562, -363, -156]}, "second": {"300 K": [-635, -436, -235, -17], "600 K": [-667, -468, -268, -54], "900 K": [-686, -488, -288, -77]}, "third": {"300 K": [-707, -509, -312, -112], "600 K": [-754, -555, -356, -152], "900 K": [-781, -583, -384, -182]}}, "conductivity_over_relaxation_time_1e18_per_ohm_m_s": {"300 K": [0.013, 0.13, 1.3, 13], "600 K": [0.013, 0.13, 1.3, 12], "900 K": [0.012, 0.12, 1.2, 12]}, "conductivity_over_relaxation_time_by_axis_1e18_per_ohm_m_s": {"best conducting": {"300 K": [0.038, 0.38, 3.8, 37], "600 K": [0.037, 0.37, 3.7, 36], "900 K": [0.036, 0.36, 3.6, 35]}, "second": {"300 K": [0.0013, 0.013, 0.12, 0.57], "600 K": [0.00067, 0.0067, 0.064, 0.39], "900 K": [0.00046, 0.0046, 0.044, 0.3]}, "third": {"300 K": [9e-05, 0.0009, 0.0089, 0.09], "600 K": [9.2e-05, 0.00092, 0.0092, 0.094], "900 K": [9.6e-05, 0.00096, 0.0096, 0.099]}}, "fermi_level_above_the_conduction_band_bottom_eV": {"300 K": [-0.16, -0.1, -0.04, 0.05], "600 K": [-0.35, -0.23, -0.11, 0.04], "900 K": [-0.56, -0.38, -0.19, 0.02]}, "conductivity_mass_in_electron_masses": {"300 K": [2.2, 2.2, 2.2, 2.2], "600 K": [2.2, 2.2, 2.3, 2.3], "900 K": [2.3, 2.3, 2.3, 2.4]}, "seebeck_mass_in_electron_masses": {"300 K": [5.1, 5.1, 5.0, 3.7], "600 K": [3.4, 3.4, 3.4, 2.7], "900 K": [2.6, 2.6, 2.6, 2.1]}, "highest_power_factor_over_relaxation_time_1e10_W_per_m_K2_s": {"300 K": 18, "600 K": 25, "900 K": 30}, "doping_at_that_power_factor_per_cm3": {"300 K": 4e+20, "600 K": 6e+20, "900 K": 7e+20}, "seebeck_coefficient_at_that_power_factor_microvolt_per_K": {"300 K": -180, "600 K": -187, "900 K": -188}, "gap_of_these_bands_eV": 3.66}, "structure": {"cell": {"a": 12.477, "b": 5.365, "c": 7.104, "beta": 106.21}, "sites": [["Ba", "4i", 0.3284, 0, 0.2849], ["Pd", "2a", 0, 0, 0], ["As", "4i", 0.3644, 0, 0.7946], ["O", "4i", 0.2336, 0, 0.6441], ["O", "4i", 0.4567, 0, 0.6657], ["O", "8j", 0.1268, 0.2488, 0.0512]], "relaxed_in": "r²SCAN", "starting_structure": "a calculated one, made by putting other elements into a structure from the Materials Project or the Crystallography Open Database and relaxing it with the learned potential PET-OMat"}, "ground_state": {"method": "r²SCAN", "program": "dft", "energy_above_hull_meV_per_atom": 13, "magnetic_order": "none"}, "notes_on_the_results": {"notes": ["The bands are r²SCAN's, corrected by a fit to HSE06's own levels at 38 k-points. Near the edges the fit misses a point that is left out of it by about 4 meV, on average.", "The bands have a gap of 3.66 eV, against a gap of 1.98 eV in r²SCAN with spin–orbit coupling.", "Within 0.3 eV of their bottom, the conduction bands have minima at the zone-boundary point k = (0.5, 0.5, 0) (one valley). Here k is in the reciprocal axes of the conventional cell. Valleys with a barrier of under 15 meV between them count as one.", "The values without an axis are for grains of all orientations side by side. In so low a symmetry the axes are the conductivity's principal ones, which are found anew at each doping and temperature. It can conduct under 5% as well along the second and along the third as it does at best, so the coefficient there is of little use."]}, "run_times": {"this_property": ["r²SCAN+SOC single point with band energies, 5 runs (13 atoms, 48 k-points): from 13 s (bands at 57 k-points) to 36 s (bands at 79 k-points) on 16 vCPUs, summing to 2.0 min.", "Gaussian-process model of a hybrid's correction to the bands, 3 runs: 1 to 2 s each on 4 vCPUs (AMD EPYC), summing to 4 s.", "HSE06+SOC single point with band energies, 2 runs (13 atoms, 18 k-points, light settings): 59 s (bands at 18 k-points) and 2.4 min (bands at 12 k-points) on 16 vCPUs.", "BoltzTraP2, band interpolation and Boltzmann transport (13 atoms, 5 bands, 205 irreducible k-points): 3 s on 4 vCPUs (AMD EPYC).", "BoltzTraP2, band interpolation and search for valleys (13 atoms, 5 bands, 205 irreducible k-points): 1 s on 4 vCPUs (AMD EPYC).", "Together these used 87 vCPU-minutes."]}}